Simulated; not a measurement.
{"formula": "Y2ZnNiO6", "space_group": "R-3", "property": "infrared spectrum", "method": {"name": "r²SCAN+U (U = 2.4 eV on Ni), from the harmonic vibrations at Γ and the Born charges", "program": "dft", "known_error": "In our tests of r²SCAN on 200 measured infrared and Raman lines of 41 crystals, half of the frequencies were within 1.6% and nine in ten within 7%, soft ones worst, but no intensity was compared with a measurement."}, "notes": ["By symmetry, the optical modes are 4Ag + 4Eg, seen in Raman spectra alone; and 5Au + 5Eu, seen in infrared spectra alone.", "Only a few kinds of bond are examined in naming a mode's motion, so it may also stretch others.", "The lines are at their harmonic, transverse frequencies. Stability away from Γ wasn't calculated. Intensities are areas, averaged over directions and for a mole of the formula as it's written. A relative one has the largest as 100, and is null where symmetry forbids the line. Brackets give the direction of the field that is absorbed. Only the main shares of the kinetic energy are given.", "The remaining notes are on the crystal's structure and ground state.", "In a compound of low-spin Fe, Co or Ni without moments, the gap in r²SCAN+U can be too wide as well as too narrow."], "structure": {"cell": {"a": 5.431, "c": 12.559}, "sites": [["Y", "6c", 0, 0, 0.2576], ["Zn", "3a", 0, 0, 0], ["Ni", "3b", 0, 0, 0.5], ["O", "18f", 0.0225, 0.4219, 0.2505]], "relaxed_in": "r²SCAN+U (U = 2.4 eV on Ni)", "starting_structure": "a calculated one from the Alexandria database"}, "values": {"infrared_active_lines": 10, "strongest_line_cm-1": 496, "its_intensity_km_per_mol": 2013, "total_intensity_km_per_mol": 7429, "highest_polar_longitudinal_frequency_cm-1": 690, "lines": [{"frequency_cm-1": 109, "symmetry": "Eg", "relative_intensity": null, "raman_active": true, "kinetic_energy": "O 63%, Y 37%"}, {"frequency_cm-1": 115, "symmetry": "Au (∥ c)", "relative_intensity": 43, "raman_active": false, "kinetic_energy": "Y 50%, O 39%"}, {"frequency_cm-1": 122, "symmetry": "Ag", "relative_intensity": null, "raman_active": true, "kinetic_energy": "Y 97%"}, {"frequency_cm-1": 166, "symmetry": "Eu (⊥ c)", "relative_intensity": 37, "raman_active": false, "kinetic_energy": "O 50%, Y 33%"}, {"frequency_cm-1": 209, "symmetry": "Au (∥ c)", "relative_intensity": 12, "raman_active": false, "kinetic_energy": "Zn 78%, O 16%"}, {"frequency_cm-1": 234, "symmetry": "Eu (⊥ c)", "relative_intensity": 23, "raman_active": false, "kinetic_energy": "Zn 67%, O 24%"}, {"frequency_cm-1": 251, "symmetry": "Eg", "relative_intensity": null, "raman_active": true, "kinetic_energy": "Y 61%, O 39%"}, {"frequency_cm-1": 319, "symmetry": "Eu (⊥ c)", "relative_intensity": 34, "raman_active": false, "kinetic_energy": "O 50%, Ni 31%"}, {"frequency_cm-1": 379, "symmetry": "Ag", "relative_intensity": null, "raman_active": true, "kinetic_energy": "O 98%"}, {"frequency_cm-1": 393, "symmetry": "Ag", "relative_intensity": null, "raman_active": true, "kinetic_energy": "O 99%"}, {"frequency_cm-1": 399, "symmetry": "Au (∥ c)", "relative_intensity": 0, "raman_active": false, "kinetic_energy": "O 52%, Ni 44%"}, {"frequency_cm-1": 483, "symmetry": "Eg", "relative_intensity": null, "raman_active": true, "kinetic_energy": "O 99%"}, {"frequency_cm-1": 496, "symmetry": "Eu (⊥ c)", "relative_intensity": 100, "raman_active": false, "kinetic_energy": "O 67%, Ni 30%"}, {"frequency_cm-1": 498, "symmetry": "Au (∥ c)", "relative_intensity": 0, "raman_active": false, "kinetic_energy": "O 97%"}, {"frequency_cm-1": 560, "symmetry": "Eg", "relative_intensity": null, "raman_active": true, "kinetic_energy": "O 99%", "motion": "stretches Ni–O"}, {"frequency_cm-1": 601, "symmetry": "Au (∥ c)", "relative_intensity": 56, "raman_active": false, "kinetic_energy": "O 72%, Ni 28%", "motion": "stretches Ni–O"}, {"frequency_cm-1": 635, "symmetry": "Eu (⊥ c)", "relative_intensity": 64, "raman_active": false, "kinetic_energy": "O 85%", "motion": "stretches Ni–O"}, {"frequency_cm-1": 670, "symmetry": "Ag", "relative_intensity": null, "raman_active": true, "kinetic_energy": "O 100%", "motion": "stretches Ni–O"}]}, "ground_state": {"method": "r²SCAN+U", "program": "dft", "energy_above_hull_meV_per_atom": 63, "magnetic_order": "none"}, "notes_on_the_results": {"notes": ["The Born charges, as means over directions and each element's atoms, are 3.92 for Y, 2.90 for Zn, 2.31 for Ni and −2.17 for O. A line's dipole needn't follow from the mean Born charges, since their principal values run from −3.12 to −1.55 for O."]}, "run_times": {"this_property": ["r²SCAN+U DFPT Γ-point phonons, permittivity and Born charges with their ground state (10 atoms, 5×5×5 k-mesh, further k-points of its own for the field's response): 44 s on 16 vCPUs (Intel Xeon)."]}}